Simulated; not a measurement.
{"formula": "Rh2IrTe6", "space_group": "C2/m", "property": "optical response and colour of a metal", "method": {"name": "r²SCAN", "program": "dft", "known_error": "In our tests on 21 metals, its reflectance near 633 nm missed the measured one by 4 percentage points in the median, but by 19 to 28 in copper, TiN and AuAl₂, and in an earlier test by 38 in VN."}, "notes": ["The spectrum is that of independent particles, without local fields or spin–orbit coupling. The free electrons' damping isn't calculated, but taken as 0.1 eV. The transitions between bands are smeared by 0.1 eV, and their lifetimes, which would smooth peaks and dips, are left out.", "A reflectance is a flat surface's at normal incidence, and the colour is that of its mirror reflection in daylight. They and ε are means over polarisations. The film is free-standing and has that mean ε, and the sunlight is AM1.5G. The sphere is far smaller than the wavelength, and a value for a range is a mean over photon energy.", "The lowest plasmon is taken as the first energy at which ε₁ rises through zero with an ε₂ under 2, or under 5 if that zero is sharp. The strongest peak of energy loss can lie far higher. Over 8 eV ε₁ often grazes zero, so the plasmon can be many eV wide, and another zero could have counted. Its energy hasn't been tested against measurement."], "structure": {"cell": {"a": 20.096, "b": 4.02, "c": 5.377, "beta": 90.18}, "sites": [["Rh", "4i", 0.3409, 0, 0.5064], ["Ir", "2a", 0, 0, 0], ["Te", "4i", 0.1211, 0, 0.2092], ["Te", "4i", 0.2187, 0, 0.7374], ["Te", "4i", 0.4558, 0, 0.2801]], "relaxed_in": "r²SCAN", "starting_structure": "a calculated one, made by putting other elements into a structure from the Materials Project or the Crystallography Open Database and relaxing it with the learned potential PET-OMat"}, "values": {"unscreened_plasma_energy_of_free_electrons_eV": 2.05, "least_unscreened_plasma_energy_over_polarisations_eV": 1.08, "polarisation_of_plasmon_and_onset": "in the direction in which the crystal conducts best", "lowest_plasmon_eV": 18.93, "interband_onset_eV": null, "reflectance_percent": {"450 nm": 54, "550 nm": 52, "633 nm": 52, "650 nm": 51}, "permittivity_at_633_nm": {"ε1": 14, "ε2": 24}, "interband_ε2": {"0.5 eV": 16, "0.75 eV": 23, "1 eV": 17, "1.25 eV": 21, "1.5 eV": 20, "2 eV": 24, "3 eV": 18, "5 eV": 7.0}, "colour_CIELAB": {"L*": 77, "a*": 0, "b*": -1, "C*": 1}, "sunlight_absorbed_by_an_opaque_piece_percent": 49, "daylight_through_a_10_nm_film_percent": 18, "width_of_hyperbolic_range_eV": 0.05, "absorption_of_a_small_sphere_in_water_um2_per_um3": {"400 to 700 nm": 10, "700 to 1350 nm": 3.3}, "mean_interband_ε2_from_800_to_2500_nm": 20}, "ground_state": {"method": "r²SCAN", "program": "dft", "energy_above_hull_meV_per_atom": 0, "magnetic_order": "none"}, "notes_on_the_results": {"notes": ["The free electrons' plasma energy is 2.05 eV (2.4 at 44° from a, 2.4 along b and 1.1 at 44° from c). The plasmon is given for light polarised in the direction in which the crystal conducts best. That polarisation's ε₁ first rises through zero at 0.29 eV, but with an ε₂ of 43 that is too damped to count as a plasmon. The lowest zero that is sharp, or has little loss, is the plasmon at 18.93 eV.", "Up to 8 eV, the mean ε₂ of the transitions between bands has local peaks of 23 at 0.7 eV and 24 at 2.1 eV. For light polarised in the direction in which the crystal conducts best, the ε₂ of the transitions between bands is already over 1 at 0.3 eV, the lowest energy that is looked at, so no onset is given. A clear window, in which it stays under 1 just above the plasmon, is looked for only where the plasmon lies under 5 eV.", "At 633 nm, depending on the polarisation, the reflectance runs from 49 to 56%, a contrast of 7 points.", "The absorption of a small sphere of it in water has no strong, clear peak between 0.5 and 5 eV, but rises to 74 μm² per μm³ by 5 eV. The sphere's plasmon needs ε₁ near −3.5 and a small ε₂.", "From 0.3 eV, the lowest energy that is looked at, to 0.35 eV the crystal is hyperbolic: ε₁ is negative for one polarisation and positive for another, and in both larger in size than ε₂. The loss matters least at 0.30 eV, where ε is −30 + 22i along b and 27 + 9.4i at 29° from a. Its upper end is set by the negative ε₁, and just beyond it ε is −14 + 15i along b."]}, "run_times": {"this_property": ["r²SCAN single point with independent-particle optics (9 atoms, 336 k-points, 168-point k-mesh for the optics, 150 bands, k·p interpolation between the k-points): 42 s on 16 vCPUs (AMD EPYC)."]}}